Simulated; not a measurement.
{"formula": "K2Ca2(SO4)3", "space_group": "P2_13", "property": "elastic stiffness", "method": {"name": "r²SCAN, from the stresses under small strains with the atoms relaxed, at 0 K", "program": "dft", "known_error": "In our tests of r²SCAN on semiconductors and insulators without moments, the bulk modulus was typically 6% from the measured one (167 crystals), and the shear modulus 4%, mostly too high (57)."}, "notes": ["The remaining notes are on the crystal's structure and ground state.", "A real form can lie above another if it is made at high pressure or temperature. DFT can also misrank two forms, as r²SCAN puts rutile above anatase, and hcp Co above bcc.", "The gap in r²SCAN is typically 20 to 30% too narrow, by our tests."], "caution": "Some of these results are doubtful; see the notes after them.", "structure": {"cell": {"a": 10.48}, "sites": [["K", "4a", 0.0515, 0.0515, 0.0515], ["K", "4a", 0.8115, 0.8115, 0.8115], ["Ca", "4a", 0.3274, 0.3274, 0.3274], ["Ca", "4a", 0.5866, 0.5866, 0.5866], ["S", "12b", 0.0069, 0.2298, 0.374], ["O", "12b", 0.0156, 0.1028, 0.3125], ["O", "12b", 0.0215, 0.0873, 0.7248], ["O", "12b", 0.0373, 0.8259, 0.219], ["O", "12b", 0.0752, 0.8668, 0.7675]], "relaxed_in": "r²SCAN", "starting_structure": "a measured one from the Crystallography Open Database"}, "values": {"bulk_modulus_GPa": null, "shear_modulus_GPa": null, "young_modulus_GPa": null, "poisson_ratio": null, "elastically_stable": null, "elastic_constants_GPa": null, "density_g_per_cm3": 2.58}, "measured": ["Measured: density 2.615 g/cm³ (calcium langbeinite, cubic, high-temperature phase, above 184 C, X-ray)."], "ground_state": {"method": "r²SCAN", "program": "dft", "energy_above_hull_meV_per_atom": 16, "magnetic_order": "none"}, "notes_on_the_results": {"notes": ["A strain of about 1% moves atoms by up to 0.79 Å, and that cell ends about 7 meV per atom below the relaxed crystal. So the crystal is unstable, or only a small barrier keeps it from a lower structure, and there are no reliable elastic constants. Atoms of the site O3, counting that element's sites in the structure's order, move furthest, one of them roughly along [021], under the strain ε₂ = −1%, ε₅ = +1.5%.", "A linear fit to the stresses all the same gives, in GPa, C₁₁ = −5.5, C₁₂ = 36.8, C₄₄ = 21.9 (atoms relaxed under strains of about 1%). By those the crystal would be mechanically unstable, but such a fit can't show that it is. These numbers may be far off, and don't count as results.", "That fit includes the lower structure's stress, so its numbers aren't this crystal's.", "The remaining notes are on the crystal's structure and ground state.", "Another structure of this formula, one from the Materials Project in space group P2_12_12_1, lies 10 meV per atom below the crystal."]}, "run_times": {"this_property": ["r²SCAN relaxation in a fixed cell for the elastic constants, 2 runs (76 atoms, 3×3×3 k-mesh, 10 steps): 3.4 to 3.9 min each on 16 vCPUs (AMD EPYC)."]}}